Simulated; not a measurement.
{"formula": "MnTcCl6", "space_group": "C2", "property": "relaxed structure and formation energy", "method": {"name": "r²SCAN+U+rVV10 (U = 1.7 eV on Mn)", "program": "dft", "known_error": "On oxides and halides with a U in our tests, it missed measured formation enthalpies by 0.03 eV per atom and volumes by 2% on average. Its competing phases and elements may have used any of our builds. Put on one zero, their energies agreed within 0.13 meV per atom in nine of ten, but about one magnetic run in fifty ended in another state."}, "notes": ["A learned potential took the relaxation's first steps, and DFT finished it. No distortion of lower symmetry was looked for, except any that an order of spins or orbitals brings, so the crystal may be unstable against one.", "The hull is built from a list of measured and predicted phases of these elements, in the same method. Most of those were relaxed by a learned potential and then loosely by DFT, which in a few left the potential's cell as it was.", "The energies of the metals with a U, and of O₂, F₂ and Cl₂, each have a shift that is fitted to measured formation enthalpies.", "The density takes Tc's mass number as 98.", "A label such as Cl1 counts that element's sites, in the structure's order.", "Through its 6 Cl, Mn shares edges with 3 Tc. Through its 6 Cl, Tc shares edges with 3 Mn.", "The formation energy is relative to Mn's fitted energy, hcp Tc and Cl₂'s fitted energy.", "Technetium has no stable isotope, so this crystal is radioactive.", "Its gap is called direct or indirect in the zone of the magnetic cell, which is twice as large as the crystal's primitive cell and folds its bands.", "r²SCAN+U+rVV10 can choose the wrong magnetic order, or give one to a crystal that really has none."], "caution": "Some of these results are doubtful; see the notes after them.", "structure": {"cell": {"a": 6.216, "b": 10.744, "c": 6.134, "beta": 109.64}, "sites": [["Mn", "2a", 0, 0, 0], ["Tc", "2a", 0, 0.6674, 0], ["Cl", "4c", 0.2266, 0.8244, 0.2406], ["Cl", "4c", 0.2387, 0.514, 0.2384], ["Cl", "4c", 0.2337, 0.6641, 0.7659]], "relaxed_in": "r²SCAN+U+rVV10 (U = 1.7 eV on Mn)", "before_relaxation": {"source": "a guess, made by putting other elements into another crystal's structure, and relaxing or resizing it with learned potentials", "space_group": "C2", "cell": {"a": 6.353, "b": 10.885, "c": 6.871, "beta": 107.21}, "sites": [["Mn", "2a", 0, 0, 0], ["Tc", "2a", 0, 0.6655, 0], ["Cl", "4c", 0.2079, 0.8222, 0.2098], ["Cl", "4c", 0.2309, 0.5166, 0.2096], ["Cl", "4c", 0.2357, 0.6585, 0.7897]]}}, "values": {"formation_energy_eV_per_atom": -1.235, "energy_above_hull_meV_per_atom": 0, "band_gap_eV": 1.69, "gap_is_direct": true, "least_direct_gap_eV": 1.69, "density_g_per_cm3": 3.15, "volume_Å3_per_atom": 24.12, "magnetic_order": "antiferromagnetic", "kind_of_order_is_decided_in_this_method": true, "net_moment_μB_per_formula_unit": 0.0, "dimensions_of_bonding": 2, "is_polar": true, "nearest_neighbours_Å": {"Tc–Cl": 2.36, "Mn–Cl": 2.51}, "neighbours": {"Mn": "6 Cl (2 at 2.51, 2 at 2.52 and 2 at 2.53 Å) [MnCl₆ octahedron, angles 82 to 93°]", "Tc": "6 Cl (2 at 2.36 and 4 at 2.37 Å) [TcCl₆ octahedron]", "Cl1": "1 Tc at 2.37 Å and 1 Mn at 2.52 Å (Tc–Cl–Mn 94°)", "Cl2": "1 Tc at 2.37 Å and 1 Mn at 2.53 Å (Tc–Cl–Mn 94°)", "Cl3": "1 Tc at 2.36 Å and 1 Mn at 2.51 Å (Tc–Cl–Mn 95°)"}, "shortest_distances_of_other_pairs_Å": {"Mn–Tc": 3.57}, "lowest_mixture_of_other_formulas": [{"formula": "TcCl4", "space_group": "Pbca", "share_of_atoms": 0.625, "formation_energy_eV_per_atom": -0.95, "structure_is_from": "the Materials Project"}, {"formula": "MnCl2", "space_group": "R-3m", "share_of_atoms": 0.375, "formation_energy_eV_per_atom": -1.635, "structure_is_from": "the Materials Project"}], "energy_above_that_mixture_meV_per_atom": -28}, "notes_on_the_results": {"notes": ["The strongest bonds, judged by their lengths, form layers, and the shortest contact between those is Cl–Cl at 3.57 Å.", "Another structure of this formula, one from our own calculations in space group R3, is level with the crystal, and has nearly the same volume.", "Occupations of the d shells' natural orbitals, out of 1 for each spin, with U = 1.7 eV on Mn: Mn, majority 1.00 × 3, 0.99 × 2 and minority 0.10 × 2, 0.03 × 2, 0.02.", "The crystal has moments on Tc, which has no U, and in our tests on such compounds the gap in r²SCAN+U+rVV10 was typically a third of HSE06's."]}, "run_times": {"relaxation_and_ground_state": ["The learned potential PET-OMat, first guess at the structure, which DFT may not use (8 atoms): 10 s on 4 vCPUs (AMD EPYC).", "r²SCAN+U+rVV10 single point, 14 runs (spin-polarised): from 9 s (8 atoms, 36 k-points, light settings) to 23 s (8 atoms, 100 k-points, light settings) on 4 vCPUs (Intel Xeon), summing to 4.0 min.", "r²SCAN+U+rVV10 single point, 7 runs (16 atoms, spin-polarised, light settings): from 5 s (18 k-points) to 15 s (50 k-points) on 16 vCPUs, summing to 58 s.", "r²SCAN+U+rVV10 relaxation, 7 runs (spin-polarised): from 8 s (8 atoms, 6×6×6 k-mesh, 2 steps) to 25 s (16 atoms, 32 k-points, 6 steps) on 16 vCPUs, summing to 1.9 min.", "r²SCAN+U+rVV10 single point with band energies, 3 runs (16 atoms, 108 k-points, spin-polarised): from 22 s (bands at 73 k-points) to 29 s (bands at 25 k-points) on 16 vCPUs, summing to 75 s.", "Together these used 82 vCPU-minutes."]}}